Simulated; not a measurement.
{"formula": "MgVSi2O6", "space_group": "C2/c", "property": "magnetic ground state among collinear orders", "method": {"name": "r²SCAN+U (U = 1 eV on V)", "program": "dft", "known_error": "On oxides and halides with a U in our tests, it told rightly whether a magnet has a net moment or is an antiferromagnet in 158 of 184, missed measured ordered moments by 0.3 μB on average, and gave an order to 10 of 11 that really have none. Its competing phases and elements may have used one too. Put on one zero, their energies agreed within 0.13 meV per atom in nine of ten, but about one magnetic run in fifty ended in another state."}, "notes": ["The moments are spins alone, and a site's is that within a sphere whose radius is about 0.4 of its atom's shortest bond.", "In our tests on oxides, the gap in r²SCAN with a U missed measured ones by 0.5 eV on average, and was about as often too wide as too narrow."], "caution": "Some of these results are doubtful; see the notes after them.", "values": {"magnetic_order": "antiferromagnetic", "kind_of_order_is_decided_in_this_method": true, "net_moment_μB_per_formula_unit": 0.0, "site_moments_μB": {"V": [2.22, -2.22]}, "list_of_orders": [{"order": "the ground state's order (spins opposed in all of the V–V pairs at 3.17 Å and all at 5.48 Å)", "energy_meV_per_magnetic_atom": -58}, {"order": "spins opposed in all of the V–V pairs at 3.17 Å and half at 5.48 Å", "energy_meV_per_magnetic_atom": -58}, {"order": "spins opposed in all of the V–V pairs at 3.17 Å and none at 5.48 Å", "energy_meV_per_magnetic_atom": -58}, {"order": "spins opposed in half of the V–V pairs at 3.17 Å and half at 5.48 Å", "energy_meV_per_magnetic_atom": -29}, {"order": "parallel spins", "energy_meV_per_magnetic_atom": 0}]}, "structure": {"cell": {"a": 10.124, "b": 8.864, "c": 5.326, "beta": 111.87}, "sites": [["Mg", "4e", 0, 0.237, 0.25], ["V", "4e", 0, 0.5902, 0.25], ["Si", "8f", 0.2056, 0.0898, 0.697], ["O", "8f", 0.1184, 0.2431, 0.6509], ["O", "8f", 0.1226, 0.4018, 0.1743], ["O", "8f", 0.1524, 0.0297, 0.3779]], "relaxed_in": "r²SCAN+U (U = 1 eV on V)", "starting_structure": "a calculated one from the Alexandria database"}, "ground_state": {"method": "r²SCAN+U", "program": "dft", "energy_above_hull_meV_per_atom": 21}, "notes_on_the_results": {"notes": ["By their coarse meshes of k-points, the list's energies can be several meV off.", "Spins are opposed in all of the V–V pairs at 3.11 Å. The spins form alternating (001) layers, 2.5 Å apart.", "This is the lowest state found from 11 collinear starts. The list's distances and energies, per V, are from rougher runs with fewer k-points, on the structure relaxed from parallel spins. With the two compared states relaxed and with the full k-points, this state lies 70 meV per V below parallel spins. The list leaves out further states, from −29 up."]}}